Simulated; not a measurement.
{"formula": "CaCrF5", "space_group": "C2/c", "property": "effective masses", "method": {"name": "r²SCAN+U without spin–orbit coupling or phonons, as the bare bands' conductivity masses, averaged over each edge's carriers at 300 K", "program": "The DFT code and BoltzTraP2 26.3.1"}, "notes": ["A carrier's mass is the harmonic mean over directions.", "The distance to the next band is the least at one k-point, among the states within 0.1 eV of the edge.", "The moments are held in their order, which a real crystal may have lost at 300 K. Another order, even of nearly the same energy, can halve or double a heavy mass.", "Values are capped at 50 mₑ. A heavier mass is only rough, and the interpolation's noise can make it far too light.", "These masses can depend strongly on the U, and with the same U two codes differed by a quarter in one of our tests. Real carriers in such a crystal may hop as small polarons, which are left out.", "Coordinates of k are in the reciprocal axes of the conventional cell.", "The remaining notes are on the crystal's structure and ground state.", "In our tests on five chlorides and bromides, the gap in r²SCAN with a U was up to 1.5 eV too narrow. We have tested no fluoride, whose gap may be several eV too narrow.", "r²SCAN+U can choose the wrong magnetic order, or give one to a crystal that really has none."], "caution": "Some of these results are doubtful; see the notes after them.", "structure": {"cell": {"a": 8.965, "b": 6.46, "c": 7.534, "beta": 114.89}, "sites": [["Ca", "4e", 0, 0.4554, 0.25], ["Cr", "4a", 0, 0, 0], ["F", "4e", 0, 0.0755, 0.25], ["F", "8f", 0.0121, 0.2932, 0.9711], ["F", "8f", 0.23, 0.0216, 0.6185]], "relaxed_in": "r²SCAN+U (U = 1 eV on Cr)", "starting_structure": "a calculated one from the Open Quantum Materials Database"}, "values": {"electron_mass_mₑ": 2.2, "electron_masses_by_direction_mₑ": {"along c": 0.8, "along b": 8.3, "normal to the bc plane": "over 50"}, "electron_density_of_states_mass_mₑ": 6.9, "effective_density_of_conduction_states_at_300_K_per_cm3": 4.6e+20, "conduction_bottom_at": "zone-boundary point k = (1, 0, 0)", "distance_to_the_next_conduction_band_of_its_spin_eV": 0.76, "hole_mass_mₑ": 22, "hole_masses_by_direction_mₑ": {"along a": 12, "along b": 18, "normal to the ab plane": "over 50"}, "hole_density_of_states_mass_mₑ": 18, "effective_density_of_valence_states_at_300_K_per_cm3": 1.9e+21, "valence_top_at": "zone-boundary point k = (1, 0, 0)", "distance_to_the_next_valence_band_of_its_spin_eV": 0.1}, "ground_state": {"method": "r²SCAN+U", "program": "dft", "energy_above_hull_meV_per_atom": 7, "magnetic_order": "antiferromagnetic"}, "notes_on_the_results": {"notes": ["Electrons, whose edge lies at the zone-boundary point k = (1, 0, 0): 0.80 mₑ along c, 8.34 along b and 340 normal to the bc plane, with a harmonic mean of 2.20. Their density-of-states mass, with all bands and valleys, is 6.94 mₑ. At the edge's own wavevector, the next band of its spin lies 0.86 eV higher. Among the states within 0.1 eV of the edge, that vertical distance falls to about 0.76 eV.", "Holes, whose edge lies at the zone-boundary point k = (1, 0, 0): 12.4 mₑ along a, 18.0 along b and 1800 normal to the ab plane, with a harmonic mean of 21.9. Their density-of-states mass, with all bands and valleys, is 17.6 mₑ. At the edge's own wavevector, the next band of its spin lies 0.21 eV lower. Among the states within 0.1 eV of the edge, that vertical distance falls to about 0.10 eV.", "The remaining notes are on the crystal's structure and ground state.", "The crystal's relaxation moved far from the starting structure."], "on_the_method": {"known_error": "We have no test on magnets or on bands as narrow as its holes', whose masses depend strongly on the functional and the U, and whose real carriers often hop as small polarons."}}, "run_times": {"this_property": ["r²SCAN+U single point with band energies, 6 runs (14 atoms, 245 k-points, spin-polarised): from 20 s (bands at 133 k-points) to 38 s (bands at 267 k-points) on 16 vCPUs, summing to 2.9 min.", "BoltzTraP2, band interpolation and Boltzmann transport (14 atoms, 6 bands, 654 irreducible k-points): 10 s on 4 vCPUs (AMD EPYC).", "Together these used 47 vCPU-minutes."]}}